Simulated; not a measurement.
{"formula": "SrSeO3", "space_group": "P2_1/c", "property": "point defect", "of": {"defect": "Y on Sr's site"}, "method": {"name": "r²SCAN+rVV10 supercell at one k-point, searched from several starting structures in PBEsol, corrected for its size, and set against HSE06's band edges", "program": "VASP 6.6.1, with our DFT code for the band edges and the permittivity, and pydefect 0.10.1 for the correction"}, "notes": ["Charges from +1 to −1 were calculated, in a supercell of 80 atoms whose images lie 11.4 Å apart. There, at one mean-value k-point, away from Γ, VASP relaxed eleven defect structures with PBEsol, and then, with r²SCAN+rVV10, the best at each charge that the defect held. A relaxation stops, often at its first step in the second functional, once it is predicted to gain under 4 meV more in the first or 8 meV in the second, and that gain is counted. One that runs out of steps may have up to 50 meV left. The size correction (after Kumagai and Oba) uses a static permittivity of 9.1 to 16.7 by axis.", "This Y has its usual valence at a charge of +1, so at −1 the last electrons may be trapped on the host's atoms beside it. Only the nearest neighbours are listed, so longer bonds may be left out. Where Y has a partly filled d shell, its levels are less sure, since r²SCAN misplaces such a shell. HSE06 often makes so wide a gap too narrow, by a few tenths of an eV or, in the widest, by over 2 eV, so levels may lie further from one edge or both than is given, and one just inside the true gap may be missed. The edges' error also passes into the formation energies of charged states, and of those with a shallow or localised carrier.", "The remaining notes are on the crystal's structure and ground state.", "The gap in r²SCAN+rVV10 is typically 20 to 30% too narrow, by our tests."], "caution": "Some of these results are doubtful; see the notes after them.", "values": {"host_band_gap_eV": 5.89, "stable_charges": [1, -1], "transition_levels": [{"charges": "+1/-1", "above_valence_band_eV": 3.57, "below_conduction_band_eV": 2.32}], "formation_energy_with_fermi_level_at_valence_band_top_eV": {"+1": -1.44, "0": 2.56, "-1": 5.7}, "formation_energy_with_fermi_level_in_mid_gap_eV": 1.5, "growth_for_these_energies": {"favours_the_defect": "most", "chemical_potentials_from_elements_at_0_K_eV": {"Y": -7.41, "Sr": -5.42}, "in_equilibrium_with": ["elemental Se", "solid Y₂O₃ from the Materials Project", "solid Y₂(SeO₃)₃ (structure by analogy)"]}, "capture_of_a_carrier": {"charge_before": -1, "captures": "hole", "zero_phonon_line_eV": 3.14, "relaxation_energy_eV": 1.25, "mean_phonon_energy_meV": 45, "huang_rhys_factor": null, "classical_barrier_to_nonradiative_capture_eV": 0.71, "emission_peak_if_radiative_eV": 1.89, "emission_width_at_300_K_eV": 0.67}}, "structure": {"cell": {"a": 5.706, "b": 6.486, "c": 8.132, "beta": 95.38}, "sites": [["Sr", "4e", 0.1454, 0.215, 0.1746], ["Se", "4e", 0.3424, 0.6927, 0.0823], ["O", "4e", 0.0966, 0.6584, 0.5973], ["O", "4e", 0.3539, -0.0628, 0.7657], ["O", "4e", 0.2296, 0.5087, 0.9479]], "relaxed_in": "r²SCAN+rVV10", "starting_structure": "a calculated one from the Alexandria database"}, "ground_state": {"method": "r²SCAN+rVV10", "program": "our DFT code", "energy_above_hull_meV_per_atom": 71, "magnetic_order": "none"}, "notes_on_the_results": {"notes": ["Aligned by the mean electrostatic potential, HSE06's valence-band top lies 0.63 eV below r²SCAN+rVV10's, and its conduction-band bottom 0.45 eV above r²SCAN+rVV10's, whose gap is 4.81 eV with the supercell's settings. Unless it is said below, a deep level stays put while those edges move, so its depth changes by that edge's shift.", "The level (+1/−1) takes more than one electron at once (negative U), and there the charge 0 lies 0.43 eV higher.", "At a charge of +1, it has 8 O at 2.32 to 2.74 Å, where Sr had 8 O at 2.51 to 3.02 Å (of which 1 O is now 3.60 Å away), and lies 0.5 Å off the site. At a charge of −1, it has 7 O at 2.07 to 2.52 Å, where Sr had 8 O at 2.51 to 3.02 Å (of which 2 O are now 3.25 to 4.02 Å away), and lies 0.8 Å off the site, and 2 O atoms have moved 0.8 to 1.0 Å off their sites.", "At a charge of −1 the defect can capture a hole from the valence-band top, which frees 3.14 eV. The atoms then move, by 13.0 amu^½ Å in mass-weighted distance, and give 1.25 eV to phonons, so the emission peaks at 1.89 eV. Of that relaxation, 0.31 eV is the correction for the cell's size, mostly for the ions' polarisation beyond it. The motion and its forces are only those within the cell. By the forces that set off that motion, the phonons' mean energy is 45 meV, and so the Huang–Rhys factor is 28. That makes the band 0.56 eV wide at half its height in the cold, and 0.67 eV at 300 K. The two states' parabolas cross 0.71 eV up, which is the classical barrier to capture without light. Any error in HSE06's gap passes into these energies. This capture is at the level (0/−1), 3.14 eV above the valence-band top and 2.75 eV below the conduction-band bottom. That isn't among the levels above, since the state at a charge of 0 misses being stable by 0.43 eV where it comes nearest. In that state, with one unpaired electron and 86% of the atoms' spin on one Se and two O, it has 8 O at 2.19 to 2.65 Å, where Sr had 8 O at 2.51 to 3.02 Å (of which 1 O is now 3.84 Å away), and lies 0.5 Å off the site, and 2 O atoms have moved 0.8 to 1.0 Å off their sites. Stiff modes rule the phonons' mean energy, and far softer ones the atoms' motion, so that Huang–Rhys factor can't be trusted. The hole is taken from its band's edge, though by this method it first traps itself in this crystal, by 0.68 eV, which would lower the zero-phonon line by as much. In our tests in GaN, this method's emission peaks were 0.15 to 0.9 eV too low.", "At a charge of −1 at least one starting structure didn't settle, or rearranged the whole cell, and is left out.", "O₂ is taken as no richer than at 1000 K and 1 bar, and all else is at 0 K. With the Fermi level less than 1.44 eV above the valence-band top, or less than 0.19 eV below the conduction-band bottom, its energy is below zero, so it would form until it had pushed the Fermi level back.", "The remaining notes are on the crystal's structure and ground state.", "The crystal's relaxation moved far from the starting structure.", "The crystal's strongest bonds, judged by their lengths, formed layers before its relaxation, and now form a three-dimensional network.", "The crystal lies 71 meV per atom above another structure of this formula, a measured one (COD 2213989) in space group P2_1/m."], "on_the_method": {"known_error": "Twenty donors' levels were 0.15 eV from measured ones on average, but the seven deeper than 0.1 eV were 0.4 off and the worst 1.4; formation energies were 0.5 eV off for Schottky and Frenkel pairs, nearly all in halides, and a like calculation of neutral oxygen vacancies was 0.8 eV off."}}, "run_times": {"this_property": ["Our DFT code, r²SCAN single point (20 atoms, 36 k-points): 25 s on 4 vCPUs (Intel Xeon).", "Our DFT code, r²SCAN single point (20 atoms, 126 k-points): 17 s on 16 vCPUs (Intel Xeon).", "Our DFT code, r²SCAN single point with band energies (20 atoms, 36 k-points, bands at 94 k-points): 16 s on 16 vCPUs (Intel Xeon).", "Our DFT code, r²SCAN single point with band energies, 2 runs (20 atoms): 23 s (60 k-points, bands at 4 k-points) and 28 s (36 k-points, bands at 10 k-points) on 4 vCPUs (Intel Xeon).", "Our DFT code, HSE06 single point (20 atoms, 24 k-points): 51 s on 16 vCPUs (Intel Xeon).", "Our DFT code, r²SCAN DFPT Γ-point phonons, permittivity and Born charges with their ground state (20 atoms, 36 k-points, further k-points of its own for the field's response): 45 s on 16 vCPUs (Intel Xeon).", "pydefect, finite-size charge corrections, 11 runs: 2 to 3 s each on 4 vCPUs (AMD EPYC), summing to 23 s.", "Its runs, timed or not, include those on the perfect crystal, and any on an element, but not those behind its hull of competing phases."]}}